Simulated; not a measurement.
{"formula": "(C8H12N2)(C2H2O4)", "space_group": "P-1", "property": "refractive index and optical absorption", "method": {"name": "r²SCAN+rVV10 by independent particles, moved to HSE06's gap, without excitons, local fields, phonons or spin–orbit coupling", "program": "dft", "known_error": "In our tests on three crystals of molecules or rare-gas atoms the refractive index was 6 to 9% too high, partly because their relaxed cells are denser than the measured ones."}, "notes": ["Local fields, which are strong in a molecule or a molecular ion, would lower the index most along its bonds, and can halve the birefringence, though they hardly changed a carbonate's.", "The onsets rest on HSE06's gap, which is too narrow in such crystals, and leave out excitons, which lower a real edge and so take back much of that error, or reverse it. In our two tests, that gap lay 0.3 and 0.4 eV above the measured edge of absorption.", "Coordinates of k are in the reciprocal axes of the conventional cell.", "The remaining notes are on the crystal's structure and ground state.", "In a crystal of molecules, the gap in r²SCAN+rVV10 was typically 35 to 45% narrower than by G₀W₀ in our tests."], "caution": "The crystal's structure or ground state is in some doubt; see the notes after the results.", "values": {"refractive_index_at_long_wavelengths": 1.7, "electronic_permittivity": 2.88, "refractive_index_at_589_nm": 1.73, "refractive_index_at_589_nm_by_polarisation": {"at 18° from a": 1.57, "at 39° from c": 1.75, "at 37° from b": 1.86}, "birefringence_at_long_wavelengths": 0.247, "birefringence_at_589_nm": 0.286, "abbe_number": 27, "onset_of_direct_absorption_at_1_per_μm_eV": 4.28, "onset_above_band_gap_eV": 0.0, "onset_of_direct_absorption_at_10_per_μm_eV": 4.49, "direct_absorption_at_589_nm_per_μm": 0, "efficiency_of_an_ideal_solar_cell_0.5_μm_thick_by_direct_absorption_percent": 0.0}, "structure": {"cell": {"a": 3.67, "b": 8.268, "c": 8.523, "alpha": 81.48, "beta": 78.39, "gamma": 85.69}, "sites": [["C", "2i", 0.025, 0.4468, 0.0801], ["C", "2i", 0.1451, 0.955, 0.353], ["C", "2i", 0.1864, 0.8526, 0.4954], ["C", "2i", 0.3004, 0.9054, 0.191], ["C", "2i", 0.3843, 0.6892, 0.4917], ["H", "2i", 0.0547, 0.772, 0.8045], ["H", "2i", 0.1957, 0.5993, 0.4757], ["H", "2i", 0.2125, 0.7849, 0.1797], ["H", "2i", 0.2164, -0.0046, 0.0968], ["H", "2i", 0.3824, 0.3106, 0.6104], ["H", "2i", 0.3956, 0.1041, 0.8304], ["H", "2i", 0.4828, 0.6479, 0.604], ["O", "2i", 0.0781, 0.7029, 0.9133], ["O", "2i", 0.1461, 0.5, 0.1838], ["N", "2i", 0.0394, 0.8997, 0.6392]], "relaxed_in": "r²SCAN+rVV10", "starting_structure": "a measured one from the Crystallography Open Database"}, "ground_state": {"method": "r²SCAN+rVV10", "program": "dft", "energy_above_hull_meV_per_atom": 154, "magnetic_order": "none"}, "notes_on_the_results": {"notes": ["Every transition is moved up by 0.98 eV, which makes the least direct gap 4.28 eV, as in HSE06. That is also its band gap.", "The transition across r²SCAN+rVV10's least direct gap, at the zone-boundary point k = (0.5, 0.5, 0.5), is weak: its Kane energy 2|p|²/m is 0.38 eV, as a mean over polarisations. The first transition at that point whose mean Kane energy is 1 eV or more lies 1.45 eV higher.", "Some polarisation reaches 1 per μm at 4.28 eV, and each has done so by 4.76 eV. But they don't all reach it at once until 6.03 eV.", "Up to 11 eV, the mean ε₂, smoothed by 0.1 eV, has 5 peaks, of which the lowest in energy and the most prominent are 3.8 at 4.8 eV, 2.6 at 5.8 eV, 3.4 at 6.8 eV and 2.2 at 7.8 eV.", "The remaining notes are on the crystal's structure and ground state.", "Its volume ends 6% smaller than in the measured structure from which it began. The calculation leaves out thermal and zero-point expansion.", "Another structure of this formula, in space group P2_1/c, made of separate C₅H₇O₂N molecules, lies 20 meV per atom below the crystal."]}, "run_times": {"this_property": ["HSE06 single point with band energies (30 atoms, 20 k-points, bands at 7 k-points): 14 s on 16 vCPUs (AMD EPYC).", "r²SCAN+rVV10 single point with independent-particle optics (30 atoms, 72 k-points, 36-point k-mesh for the optics, 110 bands, k·p interpolation between the k-points): 20 s on 16 vCPUs (AMD EPYC).", "r²SCAN+rVV10 single point with independent-particle optics (30 atoms, 72 k-points, 1 k-point for the optics, 41 empty bands): 12 s on 16 vCPUs (AMD EPYC).", "Together these used 12 vCPU-minutes."]}}